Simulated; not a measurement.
{"formula": "SrIn2Se4", "space_group": "Fddd", "property": "point defect", "of": {"defect": "F on Se's site", "site": ["Se", "32h", 0.0094, 0.0014, 0.1577]}, "method": {"name": "r²SCAN+rVV10 supercell at one k-point, searched from several starting structures in PBEsol, corrected for its size, and set against HSE06's band edges", "program": "VASP 6.6.1, with our DFT code for the band edges and the permittivity, and pydefect 0.10.1 for the correction", "known_error": "Twenty donors' levels were 0.15 eV from measured ones on average, but the seven deeper than 0.1 eV were 0.4 off and the worst 1.4; formation energies were 0.5 eV off for Schottky and Frenkel pairs, nearly all in halides, and a like calculation of neutral oxygen vacancies was 0.8 eV off."}, "notes": ["Charges from +1 to −1 were calculated, in a supercell of 56 atoms whose images lie 12.9 Å apart. There, at one mean-value k-point, away from Γ, VASP relaxed 13 defect structures with PBEsol, and then, with r²SCAN+rVV10, the best at each charge that the defect held. A relaxation stops, often at its first step in the second functional, once it is predicted to gain under 4 meV more in the first or 8 meV in the second, and that gain is counted. One that runs out of steps may have up to 50 meV left. The size correction (after Kumagai and Oba) uses a static permittivity of 8.7 to 11.7 by axis. Of three sites it is on the one that is lowest at a charge of +1, by 0.03 and 0.22 eV in PBEsol. Its other charges were started only there, and on another site its levels may differ. Of the four sites that Se has, only three were calculated.", "F₂ is taken as no richer than at 1000 K and 1 bar, and all else is at 0 K.", "The remaining notes are on the crystal's structure and ground state.", "The gap in r²SCAN+rVV10 is typically 20 to 30% too narrow, by our tests."], "caution": "Some of these results are doubtful; see the notes after them.", "structure": {"origin_choice": 2, "cell": {"a": 13.551, "b": 21.907, "c": 21.977}, "sites": [["Sr", "8a", 0.125, 0.125, 0.125], ["Sr", "8b", 0.125, 0.125, 0.625], ["Sr", "16f", 0.125, 0.3722, 0.125], ["In", "32h", 0.0883, 0.0001, 0.9458], ["In", "32h", 0.1248, 0.2506, 0.4888], ["Se", "32h", 0.0014, 0.0901, 0.4999], ["Se", "32h", 0.0012, 0.3409, 0.2498], ["Se", "32h", 0.0094, 0.0014, 0.1577], ["Se", "32h", 0.0178, 0.2514, 0.5889]], "relaxed_in": "r²SCAN+rVV10", "starting_structure": "a calculated one from the Materials Project"}, "values": {"host_band_gap_eV": 2.55, "stable_charges": null, "transition_levels": [{"charges": "+1/0", "above_valence_band_eV": null, "below_conduction_band_eV": null}, {"charges": "0/-1", "above_valence_band_eV": null, "below_conduction_band_eV": null}], "formation_energy_with_fermi_level_at_valence_band_top_eV": {"+1": 0.18, "0": null, "-1": 3.53}, "formation_energy_with_fermi_level_in_mid_gap_eV": null, "growth_for_these_energies": {"favours_the_defect": "most", "chemical_potentials_from_elements_at_0_K_eV": {"F": -4.27, "Se": -0.75}, "in_equilibrium_with": ["solid SrF₂ from the Materials Project", "solid InSe from the Materials Project"]}, "unpaired_electrons": {"+1": 0, "0": 1, "-1": 0}}, "ground_state": {"method": "r²SCAN+rVV10", "program": "our DFT code", "energy_above_hull_meV_per_atom": 0, "magnetic_order": "none"}, "notes_on_the_results": {"notes": ["Aligned by the mean electrostatic potential, HSE06's valence-band top lies 0.26 eV below r²SCAN+rVV10's, and its conduction-band bottom 0.16 eV above r²SCAN+rVV10's, whose gap is 2.13 eV with the supercell's settings. Unless it is said below, a deep level stays put while those edges move, so its depth changes by that edge's shift.", "At a charge of +1, it has 2 In at 2.16 to 2.27 Å, where Se had 2 In at 2.55 to 2.63 Å and 2 Sr at 3.21 Å (of which 2 Sr are now 3.57 to 3.80 Å away), and lies 0.8 Å off the site. At a charge of −1, it has 2 In at 2.45 to 2.93 Å, 2 Sr at 2.49 to 2.82 Å and 1 Se at 2.88 Å, where Se had 2 In at 2.55 to 2.63 Å and 2 Sr at 3.21 Å, and lies 0.8 Å off the site, and one In atom has moved 0.7 Å towards the defect's site. At a charge of 0 the defect has the localised electron. 40% of its orbital is on one In, with 37% in all on three Se nearby. The In's bond to F, of 2.16 Å, lengthens by 0.52 Å, and its 3 bonds to Se, of 2.60 Å, lengthen by 0.13 Å. The In moves 0.21 Å relative to those neighbours.", "The following capture's numbers are only for information, and aren't settled, since the energy of one of its two charges isn't. At a charge of 0 the defect can capture a hole from the valence-band top, which frees 1.65 eV. The atoms then move, by 6.5 amu^½ Å in mass-weighted distance, and give 0.78 eV to phonons, so the emission peaks at 0.86 eV. Of that relaxation, 0.11 eV is the correction for the cell's size, mostly for the ions' polarisation beyond it. The motion and its forces are only those within the cell. By the forces that set off that motion, the phonons' mean energy is 17 meV, and so the Huang–Rhys factor is 47. That makes the band 0.27 eV wide at half its height in the cold, and 0.48 eV at 300 K. The two states' parabolas cross 0.24 eV up, which is the classical barrier to capture without light. Any error in HSE06's gap passes into these energies.", "At a charge of 0 the electron is loosely trapped. In our tests such ones came out up to 1.1 eV deeper than in HSE06, so that charge's energy and levels aren't settled. That charge may be the lowest in mid-gap, so the energy there isn't settled.", "These numbers aren't settled, and are only for information. The charges that came out stable are +1, 0 and −1. With the Fermi level at the valence-band top, the formation energy came out at 1.82 eV at a charge of 0. A localised carrier's energy is from an orbital of the distorted cell without it, and moves with its band edge from r²SCAN to HSE06. Counted from the valence-band top, the runs put the level (+1/0) at 1.65 eV and the level (0/−1) at 1.70 eV. In mid-gap the formation energy came out at 1.45 eV.", "Only the nearest neighbours are listed, so longer bonds may be left out. HSE06 often makes so wide a gap too narrow, by a few tenths of an eV or, in the widest, by over 2 eV, so levels may lie further from one edge or both than is given, and one just inside the true gap may be missed. The edges' error also passes into the formation energies of charged states, and of those with a shallow or localised carrier."]}, "run_times": {"this_property": ["Our DFT code, r²SCAN single point, 2 runs (56 atoms): 53 s (2×2×2 k-mesh) and 74 s (3×3×3 k-mesh) on 4 vCPUs (Intel Xeon 6975P-C).", "Our DFT code, r²SCAN single point with band energies, 3 runs (56 atoms): from 82 s (3×3×3 k-mesh, bands at 4 k-points) to 6.0 min (2×2×2 k-mesh, bands at 12 k-points) on 4 vCPUs, summing to 11 min.", "Our DFT code, HSE06 single point with band energies (56 atoms, 4 k-points, bands at 2 k-points): 10 min on 32 vCPUs (AMD EPYC).", "Our DFT code, r²SCAN DFPT Γ-point phonons, permittivity and Born charges with their ground state (56 atoms, 16 k-points, further k-points of its own for the field's response): 14 min on 16 vCPUs (AMD EPYC).", "pydefect, finite-size charge corrections, 16 runs: 2 s each on 4 vCPUs (Intel Xeon), summing to 32 s.", "Its runs, timed or not, include those on the perfect crystal, and any on an element, but not those behind its hull of competing phases."]}}